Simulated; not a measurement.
{"subject": "Diffusion of Ti along the coincidence interface of Ru(0001) with O-terminated α-quartz SiO2(0001)", "series": ["Solutes and the host's own atoms diffusing along the coincidence interface of Ru(0001) with O-terminated α-quartz SiO2(0001), in which the moving element changes", "Diffusion of Ti along interfaces of Ru (hcp), in which the liner or cap changes"], "method": "Plane-wave PAW r²SCAN, at a cutoff of 540 eV, with no spin–orbit coupling, zero-point energy, tunnelling or entropy. The periodic cell has 159 sites and one defect, 9.8 Å from its images. Its size is fixed, as are the atoms at its second interface, 14.3 Å away through the Ru and 11.1 Å on the other side. The perfect crystal's cell has 96 sites, and meshes that are about as dense. A learned potential proposed the defect's forms and the hops between them, some of several atoms at once, from 4.5 Å into the Ru, where heights are negative, to 1.0 Å beyond the interface. The guest wasn't tried on the sites of the SiO2 or inside that, where it may lie lower. An optimiser of ours then relaxed on r²SCAN's forces the forms that might be lowest, and the forms and saddles of the lowest routes, aiming at 0.03 eV/Å, on 6 k-points and with a Gaussian smearing of 0.25 eV. Those runs had no spin. Hops in which atoms pass from site to site in a ring round the cell were left out. Each relaxed hop was traced from end to end, in steps that move no atom by more than about 1 Å, so a short one may have no points but its ends and its top. No frequencies were calculated. Each energy is a single point on 31 k-points, with a search for lower electronic states, extrapolated from a smearing of 0.15 eV. There the program solves a few k-points and interpolates to the rest, and the search's trials take a coarser mesh. The other methods are such single points on r²SCAN's deciding structures, on 31 k-points, scaled to their own volume of Ru: PBEsol (510 eV, lengths × 0.9954) and RPBE (510 eV, lengths × 1.0116). Lengths, charges and moments are r²SCAN's. A route is a chain of hops that carries Ti on without end, at least partly along the named direction, and its migration barrier is its highest point over that defect's lowest form. A guest and its vacancy or extra atom travel together, within about half the cell's width, so routes on which they part are left out. Each activation energy counts from the lowest state in its own cell, so where the interface binds the mover it can have a higher one than the crystal and still carry more. An activation energy adds the cost of forming that defect from the lowest state of Ti in the same cell, with the host's atoms taken from or given to the perfect crystal.", "known_errors": "In random cases without a gap, a second search, twice as hard and on another potential, changed the easiest direction's value by 0.03 eV on average (2% of the mean value), and by over 0.1 eV in 4 of 32, and the other direction's by 0.02 eV on average (1% of the mean value), and by over 0.1 eV in 3 of 32. In tests, mostly of metals' grain boundaries, a new search in a cell of about twice the area changed the easiest direction's value by 0.15 eV on average (8% of the mean value), and by over 0.1 eV in 7 of 12, and the other direction's by 0.13 eV on average (6% of the mean value), and by over 0.1 eV in 3 of 11. One ordered boundary or interface at 0 K isn't a real one, which is more disordered and has many routes.", "lab_check": "This sort missed its lab check, of activation energies along wires' interfaces. Differences between liners or caps were off by 0.39 eV, or 128% of their measured size. Real liners and caps are often amorphous, and ours are crystals.", "clean_interface": {"method": "r²SCAN", "surface_cells_of_wire_and_partner": [13, 4], "angle_between_their_shortest_lattice_vectors_deg": 13.9, "wire_strain_percent": 0, "partner_principal_strains_percent": [-0.9, -0.9], "wire_thickness_A": 14.3, "partner_thickness_A": 11.2, "wire_atoms_in_a_full_layer": 13, "wire_atoms_added_at_the_interface": 0, "wires_outer_layers": [{"atoms": 13, "spacing_from_the_partners_first_layer_A": 1.63}], "pairs_across_the_interface": {"Ru-O": {"shortest_A": 1.97, "within_2.54_A": {"pairs_per_nm2": 19.4, "mean_A": 2.16}}, "Ru-Si": {"shortest_A": 2.73, "within_3.08_A": {"pairs_per_nm2": 4.9, "mean_A": 2.97}}}, "work_of_parting_one_layer_within_the_wire_J_m2": 5.56, "found_by": "learned potentials' searches over translations and the number of the wire's atoms, with the lowest forms relaxed in r²SCAN. The orientation and termination were chosen, and the interface was kept sharp."}, "doubts": ["Some of these results are doubtful; see the notes after them."], "in_the_perfect_crystal": [{"defect": "Ti on a site", "searched": {"PET-MAD": {"starts": 5, "forms": 1}, "r²SCAN": {"forms": 1}}, "forms": [{"form": "A", "Ti": {"neighbours_A": {"Ru": [2.66, 2.66, 2.66, 2.66, 2.66, 2.66, 2.72, 2.73, 2.73, 2.73, 2.73, 2.73]}, "next_atom_beyond_those_A": 3.77, "Voronoi_volume_A3": 13.8, "from_the_nearest_Ru_site_A": 0.0, "Bader_charge_e": 1.46}, "over_the_lowest_form_eV": {"r²SCAN": 0.0}}], "lowest_form_over_the_lowest_state_of_Ti_here_eV": {"r²SCAN": 0.0, "PBEsol": 0.0, "RPBE": 0.0}}, {"defect": "Ti in place of Ru, with one Ru vacancy", "searched": {"PET-MAD": {"starts": 40, "forms": 15, "paths": 51}, "r²SCAN": {"forms": 9, "paths": 2, "further_tops_looked_at": 6}}, "forms": [{"form": "A", "Ti": {"neighbours_A": {"Ru": [2.61, 2.61, 2.65, 2.65, 2.72, 2.72, 2.72, 2.75, 2.75, 2.78, 2.78]}, "next_atom_beyond_those_A": 3.67, "Voronoi_volume_A3": 15.2, "from_the_nearest_Ru_site_A": 0.13, "Bader_charge_e": 1.45}, "emptiest_Ru_site_before_it_was_emptied": {"neighbours_A": {"Ru": [2.64, 2.64, 2.64, 2.64, 2.64, 2.64, 2.7, 2.7, 2.7, 2.7, 2.7, 2.7]}, "next_atom_beyond_those_A": 3.78, "Voronoi_volume_A3": 13.5}, "nearest_atom_to_that_site_now_A": 2.51, "Ti_to_that_A": 2.51, "over_the_lowest_form_eV": {"r²SCAN": 0.0}}, {"form": "B", "Ti": {"neighbours_A": {"Ru": [2.62, 2.62, 2.65, 2.67, 2.67, 2.7, 2.7, 2.71, 2.76, 2.8, 2.87]}, "next_atom_beyond_those_A": 3.66, "Voronoi_volume_A3": 15.2, "from_the_nearest_Ru_site_A": 0.13, "Bader_charge_e": 1.45}, "emptiest_Ru_site_before_it_was_emptied": {"neighbours_A": {"Ru": [2.64, 2.64, 2.64, 2.64, 2.64, 2.64, 2.7, 2.7, 2.7, 2.7, 2.7, 2.7]}, "next_atom_beyond_those_A": 3.78, "Voronoi_volume_A3": 13.5}, "nearest_atom_to_that_site_now_A": 2.58, "Ti_to_that_A": 2.58, "over_the_lowest_form_eV": {"r²SCAN": 0.07}}, {"form": "C", "Ti": {"neighbours_A": {"Ru": [2.66, 2.66, 2.66, 2.66, 2.67, 2.67, 2.72, 2.72, 2.72, 2.72, 2.72, 2.73]}, "next_atom_beyond_those_A": 3.77, "Voronoi_volume_A3": 13.8, "from_the_nearest_Ru_site_A": 0.0, "Bader_charge_e": 1.46}, "emptiest_Ru_site_before_it_was_emptied": {"neighbours_A": {"Ru": [2.64, 2.64, 2.64, 2.64, 2.64, 2.64, 2.7, 2.7, 2.7, 2.7, 2.7, 2.7]}, "next_atom_beyond_those_A": 3.78, "Voronoi_volume_A3": 13.5}, "nearest_atom_to_that_site_now_A": 2.6, "Ti_to_that_A": 6.58, "over_the_lowest_form_eV": {"r²SCAN": 0.07}}, {"form": "D", "Ti": {"neighbours_A": {"Ru": [2.66, 2.66, 2.66, 2.66, 2.66, 2.66, 2.71, 2.71, 2.72, 2.72, 2.74, 2.74]}, "next_atom_beyond_those_A": 3.77, "Voronoi_volume_A3": 13.8, "from_the_nearest_Ru_site_A": 0.01, "Bader_charge_e": 1.46}, "emptiest_Ru_site_before_it_was_emptied": {"neighbours_A": {"Ru": [2.64, 2.64, 2.64, 2.64, 2.64, 2.64, 2.7, 2.7, 2.7, 2.7, 2.7, 2.7]}, "next_atom_beyond_those_A": 3.78, "Voronoi_volume_A3": 13.5}, "nearest_atom_to_that_site_now_A": 2.61, "Ti_to_that_A": 4.69, "over_the_lowest_form_eV": {"r²SCAN": 0.08}}], "lowest_form_over_the_lowest_state_of_Ti_here_eV": {"r²SCAN": 2.77, "PBEsol": 2.97, "RPBE": 2.6}, "main_hops": [{"hop": 1, "between_forms": ["A", "A"], "atoms_that_move_A": [["Ti", 2.38]], "Ti_at_the_top": {"neighbours_A": {"Ru": [2.43, 2.44, 2.44, 2.44]}, "next_atom_beyond_those_A": 2.99, "Voronoi_volume_A3": 17.2, "Bader_charge_e": 1.43}, "top_over_its_two_ends_eV": {"r²SCAN": [0.69, 0.69]}, "top_over_the_lowest_form_eV": {"r²SCAN": 0.69}}, {"hop": 2, "between_forms": ["A", "B"], "atoms_that_move_A": [["Ru", 2.65]], "Ru_at_the_top": {"neighbours_A": {"Ti": [2.38], "Ru": [2.44, 2.48, 2.5]}, "next_atom_beyond_those_A": 2.92, "Voronoi_volume_A3": 17.2, "Bader_charge_e": -0.14}, "top_over_its_two_ends_eV": {"r²SCAN": [2.29, 2.22]}, "top_over_the_lowest_form_eV": {"r²SCAN": 2.29}}], "lowest_route_in_any_direction": {"hops_in_a_repeat": 6, "repeat_A": 4.26, "highest_hop": 2, "migration_barrier_eV": {"r²SCAN": 2.29, "PBEsol": 2.35, "RPBE": 2.13}}}, {"defect": "Ti as an interstitial, or on a site beside an interstitial Ru atom", "not_calculated": "The learned potential put this defect's forms, and any routes that it found, over 1 eV above another's."}], "at_the_interface": [{"defect": "Ti on a site", "searched": {"PET-MAD": {"starts": 42, "forms": 26}, "r²SCAN": {"forms": 1}}, "forms": [{"form": "A", "Ti": {"height_A": 0.44, "neighbours_A": {"O": [1.95, 1.96, 2.02]}, "next_atom_beyond_those_A": 2.44, "Voronoi_volume_A3": 13.1, "from_the_nearest_Ru_site_A": 1.32, "Bader_charge_e": 1.89}, "host_atoms_well_off_their_sites": 1, "over_the_lowest_form_eV": {"r²SCAN": 0.0}}]}, {"defect": "Ti in place of Ru, with one Ru vacancy", "not_calculated": "The learned potential put this defect's forms, and any routes that it found, over 1 eV above another's."}, {"defect": "Ti as an interstitial, or on a site beside an interstitial Ru atom", "searched": {"PET-MAD": {"starts": 309, "forms": 123, "paths": 238}, "r²SCAN": {"forms": 10, "paths": 7, "further_tops_looked_at": 22}}, "forms": [{"form": "A", "Ti": {"height_A": 1.29, "neighbours_A": {"O": [1.85, 1.85, 1.99, 2.14], "Ru": [2.38]}, "next_atom_beyond_those_A": 2.78, "Voronoi_volume_A3": 10.9, "from_the_nearest_Ru_site_A": 2.25, "Bader_charge_e": 1.95}, "host_atoms_well_off_their_sites": 1, "over_the_lowest_form_eV": {"r²SCAN": 0.0}}, {"form": "B", "Ti": {"height_A": 1.3, "neighbours_A": {"O": [1.82, 1.88, 1.93, 2.18]}, "next_atom_beyond_those_A": 2.6, "Voronoi_volume_A3": 10.7, "from_the_nearest_Ru_site_A": 2.59, "Bader_charge_e": 1.94}, "host_atoms_well_off_their_sites": 1, "over_the_lowest_form_eV": {"r²SCAN": 0.67}}, {"form": "C", "Ti": {"height_A": 1.39, "neighbours_A": {"O": [1.93, 1.96, 2.11, 2.18, 2.39], "Ru": [2.35]}, "next_atom_beyond_those_A": 2.84, "Voronoi_volume_A3": 11.0, "from_the_nearest_Ru_site_A": 2.24, "Bader_charge_e": 1.92}, "host_atoms_well_off_their_sites": 2, "over_the_lowest_form_eV": {"r²SCAN": 0.7}}], "lowest_form_over_the_lowest_state_of_Ti_here_eV": {"r²SCAN": 0.0, "PBEsol": 0.0, "RPBE": 0.0}, "main_hops": [{"hop": 1, "between_forms": ["B", "C"], "atoms_that_move_A": [["Ti", 2.84], ["O", 0.96]], "Ti_at_the_top": {"height_A": 1.12, "neighbours_A": {"O": [1.77, 1.84]}, "next_atom_beyond_those_A": 2.33, "Voronoi_volume_A3": 13.6, "Bader_charge_e": 1.83}, "top_over_its_two_ends_eV": {"r²SCAN": [2.14, 2.11]}, "top_over_the_lowest_form_eV": {"r²SCAN": 2.81}}], "lowest_route_along_[2-1-10]": {"hops_in_a_repeat": 5, "repeat_A": {"[2-1-10]": 9.46, "[01-10]": 2.34}, "highest_hop": 1, "migration_barrier_eV": {"r²SCAN": 2.81, "PBEsol": 2.63, "RPBE": 2.62}}, "lowest_route_along_[01-10]": {"hops_in_a_repeat": 5, "repeat_A": {"[2-1-10]": 9.46, "[01-10]": 2.34}, "highest_hop": 1, "migration_barrier_eV": {"r²SCAN": 2.81, "PBEsol": 2.63, "RPBE": 2.62}}}], "result": {"in the perfect crystal": {"carried_in_r²SCAN_by": "Ti in place of Ru, with one Ru vacancy", "activation_energy_eV": {"r²SCAN": 5.06, "PBEsol": 5.33, "RPBE": 4.73}}, "along [2-1-10]": {"carried_in_r²SCAN_by": "Ti as an interstitial, or on a site beside an interstitial Ru atom", "activation_energy_eV": {"r²SCAN": 2.81, "PBEsol": 2.63, "RPBE": 2.62}}, "along [01-10]": {"carried_in_r²SCAN_by": "Ti as an interstitial, or on a site beside an interstitial Ru atom", "activation_energy_eV": {"r²SCAN": 2.81, "PBEsol": 2.63, "RPBE": 2.62}}, "segregation_energy_eV_negative_if_bound": {"r²SCAN": -3.42, "PBEsol": -2.95, "RPBE": -2.8}, "easiest_top_over_the_lowest_state_in_the_perfect_crystal_eV": {"r²SCAN": -0.61, "PBEsol": -0.32, "RPBE": -0.18}, "easiest_direction_less_the_perfect_crystal_eV": {"r²SCAN": -2.25, "PBEsol": -2.69, "RPBE": -2.1}, "agreement": "The methods agree on the sign. In r²SCAN, PBEsol and RPBE the activation energy is lower along the interface. They span 0.59 eV, or 22% of the largest.", "with_the_segregation_energy_counted": {"about": "That difference plus the segregation energy is the change in the activation energy of the flux of Ti, while it's dilute and in equilibrium with the perfect crystal. A strongly bound one soon fills its sites, and then gains less.", "easiest_direction_less_the_perfect_crystal_eV": {"r²SCAN": -5.67, "PBEsol": -5.65, "RPBE": -4.9}, "agreement": "The methods agree on the sign. In r²SCAN, PBEsol and RPBE that flux has a lower activation energy along the interface. They span 0.77 eV, or 14% of the largest."}, "log10_rates": {"about": "The common logarithm of (kT/h) exp(−E/kT), per second, with that activation energy as E. The prefactor is assumed, and entropies and correlation are left out, so it may be off by a few powers of ten.", "at_100_C": {"easiest direction": {"r²SCAN": -25.1, "PBEsol": -22.6, "RPBE": -22.5, "spread": 2.6}, "perfect crystal": {"r²SCAN": -55.4, "PBEsol": -59.1, "RPBE": -51.0, "spread": 8.1}}, "at_400_C": {"easiest direction": {"r²SCAN": -7.9, "PBEsol": -6.5, "RPBE": -6.5, "spread": 1.4}, "perfect crystal": {"r²SCAN": -24.7, "PBEsol": -26.8, "RPBE": -22.3, "spread": 4.5}}}}, "structures": {"of": "Ti as an interstitial, or on a site beside an interstitial Ru atom, at the interface, relaxed in r²SCAN", "cell_A": [[9.4652, 2.342, 0.0], [-6.7608, 7.0261, 0.0], [0.3336, -0.0335, 25.4261]], "interface_at_z_A": 12.71, "symbols": "Si Si Si Si O O O O O O O O Ru Ru Ru Ru Ru Ru Ru Ru Ru Ru Ru Ru Ru O O O O O O O O Si Si Si Si O O O O O O O O Si Si Si Si O O O O O O O O Si Si Si Si O O O O O O O O Si Si Si Si O O O O O O O O Ru Ru Ru Ru Ru Ru Ru Ru Ru Ru Ru Ru Ru Ru Ru Ru Ru Ru Ru Ru Ru Ru Ru Ru Ru Ru Ru Ru Ru Ru Ru Ru Ru Ru Ru Ru Ru Ru Ru Ru Ru Ru Ru Ru Ru Ru Ru Ru Ru Ru Ru Ru Ru Ru Ru Ru Ru Ru Ru Ru Ru Ru Ru Ru Ru Ru Ru Ru Ru Ru Ru Ru Ru Ru Ru Ru Ru Ru Ti", "lowest_form_A": [[6.59, 3.06, 21.91], [3.56, 6.03, 21.89], [2.09, 1.33, 21.9], [-1.09, 5.08, 21.99], [6.25, 1.89, 23.03], [3.45, 4.64, 22.68], [-4.71, 7.05, 22.89], [-0.81, 3.86, 23.06], [-1.66, 6.23, 23.01], [1.81, 2.61, 22.83], [3.22, 7.2, 22.99], [6.55, 4.45, 22.73], [-5.98, 7.07, 24.67], [-0.62, 2.4, 24.72], [-1.95, 4.68, 24.68], [-3.4, 7.06, 24.59], [2.08, 2.41, 24.73], [0.69, 4.68, 24.7], [-0.6, 7.06, 24.65], [4.86, 2.37, 24.68], [3.46, 4.68, 24.66], [2.1, 7.04, 24.68], [7.45, 2.32, 24.74], [6.18, 4.69, 24.66], [4.69, 7.06, 24.67], [-2.39, 8.16, 13.5], [1.05, 4.78, 13.81], [8.88, 2.12, 13.56], [-3.0, 3.52, 13.63], [0.21, 7.18, 13.83], [3.05, 3.13, 14.6], [-4.8, 5.43, 13.8], [-0.59, 2.37, 14.01], [0.76, 6.06, 14.81], [4.2, 2.03, 14.87], [-3.87, 4.44, 14.67], [-0.42, 0.89, 14.69], [5.61, 2.7, 15.28], [2.14, 6.47, 15.54], [1.14, 1.22, 15.23], [-2.8, 5.25, 15.59], [-0.18, 5.33, 15.9], [3.63, 1.14, 16.11], [4.7, 5.88, 15.69], [8.17, 2.85, 15.97], [6.67, 2.54, 16.49], [3.32, 5.92, 16.51], [2.09, 1.1, 16.6], [-1.58, 4.98, 16.61], [-0.18, 8.05, 17.04], [2.99, 4.44, 17.04], [-5.01, 6.72, 17.23], [-1.58, 3.44, 17.09], [-1.64, 5.96, 17.89], [1.68, 2.3, 17.6], [3.38, 6.83, 17.84], [6.41, 3.62, 17.65], [-0.86, 7.31, 18.32], [2.28, 3.66, 18.26], [-5.6, 5.88, 18.47], [-2.25, 2.54, 18.27], [4.8, 1.24, 18.94], [1.15, 4.58, 18.95], [2.59, 8.98, 19.11], [6.11, 5.76, 19.03], [0.33, 7.01, 19.37], [3.33, 3.32, 19.42], [-4.4, 5.74, 19.54], [-1.09, 2.05, 19.27], [1.14, 5.79, 20.05], [4.31, 2.25, 20.09], [-3.56, 4.52, 20.19], [-0.42, 0.84, 20.11], [5.56, 3.05, 20.69], [2.62, 6.18, 20.56], [0.99, 1.32, 20.71], [-2.11, 4.92, 20.76], [0.36, 5.38, 21.39], [3.56, 1.39, 21.22], [5.06, 6.28, 21.41], [8.06, 2.73, 21.3], [8.53, 3.18, 1.29], [-2.31, 3.18, 1.3], [-3.65, 5.54, 1.26], [1.77, 0.84, 1.28], [0.41, 3.18, 1.32], [-0.95, 5.54, 1.28], [-2.29, 7.86, 1.27], [3.12, 3.18, 1.3], [1.76, 5.52, 1.27], [0.41, 7.87, 1.32], [5.82, 3.21, 1.31], [4.47, 5.53, 1.27], [3.1, 7.88, 1.3], [-6.34, 7.1, 3.42], [-0.94, 2.41, 3.43], [-2.3, 4.76, 3.4], [-3.63, 7.1, 3.41], [1.78, 2.41, 3.42], [0.43, 4.76, 3.41], [-0.94, 7.1, 3.42], [4.47, 2.41, 3.42], [3.13, 4.76, 3.42], [1.77, 7.09, 3.42], [7.19, 2.42, 3.43], [5.82, 4.76, 3.42], [4.48, 7.1, 3.41], [8.55, 3.2, 5.55], [-2.27, 3.2, 5.55], [-3.62, 5.54, 5.55], [1.79, 0.85, 5.56], [0.43, 3.2, 5.56], [-0.92, 5.54, 5.55], [-2.27, 7.88, 5.55], [3.14, 3.2, 5.55], [1.78, 5.54, 5.56], [0.43, 7.88, 5.55], [5.84, 3.2, 5.56], [4.49, 5.54, 5.55], [3.14, 7.88, 5.56], [0.45, 0.08, 7.67], [-0.91, 2.43, 7.68], [-2.25, 4.77, 7.7], [-3.59, 7.09, 7.68], [1.8, 2.42, 7.66], [0.44, 4.78, 7.68], [-0.91, 7.1, 7.7], [4.52, 2.42, 7.68], [3.16, 4.78, 7.68], [1.79, 7.11, 7.69], [7.21, 2.42, 7.68], [5.86, 4.76, 7.69], [4.51, 7.11, 7.69], [8.58, 3.22, 9.8], [-2.25, 3.2, 9.82], [-3.59, 5.55, 9.84], [1.84, 0.84, 9.75], [0.45, 3.21, 9.78], [-0.92, 5.58, 9.87], [-2.25, 7.89, 9.82], [3.18, 3.23, 9.75], [1.82, 5.56, 9.81], [0.43, 7.89, 9.84], [5.87, 3.21, 9.85], [4.52, 5.55, 9.83], [3.16, 7.88, 9.8], [-6.31, 7.11, 11.79], [-0.86, 2.44, 11.87], [-2.28, 4.69, 11.89], [-3.56, 7.14, 11.9], [1.84, 2.41, 11.75], [0.51, 4.79, 11.81], [-0.86, 7.13, 12.03], [4.49, 2.45, 11.83], [3.19, 4.74, 11.83], [1.8, 7.14, 11.83], [7.31, 2.46, 11.85], [5.87, 4.82, 11.91], [4.5, 7.17, 11.86], [1.31, 2.96, 14.0]], "top_of_the_easiest_route_A": [[6.59, 3.06, 21.91], [3.56, 6.03, 21.89], [2.09, 1.33, 21.9], [-1.09, 5.08, 21.99], [6.25, 1.89, 23.03], [3.45, 4.64, 22.68], [-4.71, 7.05, 22.89], [-0.81, 3.86, 23.06], [-1.66, 6.23, 23.01], [1.81, 2.61, 22.83], [3.22, 7.2, 22.99], [6.55, 4.45, 22.73], [-5.98, 7.07, 24.67], [-0.62, 2.4, 24.72], [-1.95, 4.68, 24.68], [-3.4, 7.06, 24.59], [2.08, 2.41, 24.73], [0.69, 4.68, 24.7], [-0.6, 7.06, 24.65], [4.86, 2.37, 24.68], [3.46, 4.68, 24.66], [2.1, 7.04, 24.68], [7.45, 2.32, 24.74], [6.18, 4.69, 24.66], [4.69, 7.06, 24.67], [-2.21, 7.97, 13.42], [0.68, 4.32, 13.83], [8.99, 2.23, 13.62], [-2.41, 4.6, 13.96], [0.52, 6.94, 13.68], [3.87, 3.35, 13.76], [-4.58, 5.89, 13.7], [-0.95, 2.03, 15.15], [0.75, 5.68, 14.71], [4.53, 2.14, 14.62], [-3.76, 5.05, 14.79], [-0.19, 0.61, 15.02], [6.05, 2.5, 15.1], [2.17, 5.98, 15.45], [1.35, 0.95, 15.33], [-3.06, 5.73, 16.08], [-0.41, 5.54, 15.83], [3.73, 1.67, 15.93], [4.82, 6.12, 15.31], [8.51, 2.1, 16.15], [6.94, 2.31, 16.46], [3.52, 6.09, 16.32], [2.24, 1.49, 16.56], [-1.66, 5.22, 16.78], [-0.24, 7.96, 17.14], [3.56, 4.83, 17.32], [-4.66, 7.45, 17.74], [-1.76, 3.64, 17.11], [-1.52, 5.98, 18.18], [1.79, 2.92, 17.19], [3.65, 7.43, 17.21], [6.66, 3.58, 17.42], [-0.87, 7.41, 18.5], [2.45, 4.01, 18.18], [-5.38, 6.14, 18.35], [-2.17, 2.51, 18.19], [4.74, 1.4, 18.93], [1.27, 4.97, 18.76], [2.72, 8.92, 19.12], [6.17, 5.49, 19.16], [0.28, 7.24, 19.63], [3.17, 3.37, 19.47], [-4.29, 5.55, 19.37], [-0.91, 2.02, 19.08], [1.13, 5.94, 20.07], [4.23, 2.34, 20.11], [-3.52, 4.38, 20.16], [-0.37, 0.83, 20.04], [5.48, 3.1, 20.75], [2.62, 6.26, 20.58], [0.98, 1.32, 20.73], [-2.11, 4.86, 20.78], [0.36, 5.32, 21.33], [3.55, 1.4, 21.22], [5.06, 6.28, 21.41], [8.01, 2.78, 21.18], [8.53, 3.18, 1.29], [-2.31, 3.18, 1.3], [-3.66, 5.54, 1.26], [1.77, 0.83, 1.28], [0.41, 3.18, 1.32], [-0.96, 5.54, 1.28], [-2.3, 7.86, 1.27], [3.12, 3.18, 1.3], [1.76, 5.52, 1.27], [0.4, 7.86, 1.32], [5.81, 3.2, 1.31], [4.47, 5.52, 1.28], [3.09, 7.87, 1.3], [-6.35, 7.1, 3.43], [-0.95, 2.4, 3.44], [-2.31, 4.75, 3.41], [-3.64, 7.09, 3.42], [1.77, 2.4, 3.42], [0.42, 4.75, 3.42], [-0.94, 7.09, 3.43], [4.46, 2.4, 3.42], [3.12, 4.75, 3.42], [1.76, 7.08, 3.42], [7.18, 2.41, 3.44], [5.81, 4.76, 3.43], [4.47, 7.09, 3.42], [8.53, 3.18, 5.56], [-2.29, 3.19, 5.56], [-3.64, 5.53, 5.56], [1.78, 0.84, 5.56], [0.42, 3.19, 5.56], [-0.94, 5.53, 5.56], [-2.28, 7.87, 5.56], [3.13, 3.19, 5.55], [1.77, 5.53, 5.56], [0.42, 7.86, 5.55], [5.83, 3.18, 5.57], [4.47, 5.53, 5.56], [3.12, 7.86, 5.57], [0.45, 0.06, 7.68], [-0.93, 2.41, 7.68], [-2.28, 4.76, 7.69], [-3.62, 7.09, 7.7], [1.79, 2.4, 7.67], [0.42, 4.76, 7.68], [-0.93, 7.09, 7.71], [4.49, 2.39, 7.7], [3.13, 4.75, 7.7], [1.77, 7.09, 7.71], [7.18, 2.39, 7.68], [5.82, 4.74, 7.68], [4.49, 7.09, 7.7], [8.54, 3.16, 9.75], [-2.29, 3.18, 9.79], [-3.65, 5.55, 9.84], [1.82, 0.85, 9.84], [0.45, 3.2, 9.75], [-0.92, 5.55, 9.85], [-2.27, 7.85, 9.89], [3.15, 3.19, 9.82], [1.8, 5.53, 9.84], [0.42, 7.84, 9.85], [5.85, 3.17, 9.85], [4.48, 5.53, 9.82], [3.14, 7.85, 9.82], [-6.37, 7.1, 11.8], [-0.89, 2.4, 11.73], [-2.29, 4.75, 11.84], [-3.7, 7.02, 11.99], [1.74, 2.42, 11.84], [0.46, 4.69, 11.84], [-0.8, 7.06, 12.02], [4.47, 2.5, 11.91], [3.18, 4.71, 11.88], [1.76, 7.06, 11.89], [7.27, 2.48, 11.88], [5.86, 4.72, 11.85], [4.5, 7.12, 11.88], [-1.78, 2.87, 13.84]]}, "notes_on_the_results": {"doubts": ["For Ti as an interstitial, or on a site beside an interstitial Ru atom, at the interface: in this narrow cell it can travel through its periodic image, by a closed row of displaced atoms or by leaving a part of itself behind, which is no lone defect's route. Such forms, and the hops whose proposed paths do so, were set aside. ", "For Ti as an interstitial, or on a site beside an interstitial Ru atom, at the interface: the host can rebuild around it into a structure that is 0.10 eV lower in r²SCAN, at the relaxations' settings. That was set aside, so its forms here are only metastable, and a route through rebuilt ones might have a lower top."]}, "run_times": ["search for forms and paths on the learned potential PET-MAD, 30 runs (95 to 160 atoms): 2 to 3,744 s each on 8 vCPUs (AMD EPYC, AMD EPYC 9755, Intel Xeon).", "search for forms and paths on the learned potential PET-MAD, 4 runs (158 to 160 atoms): 47 to 6,831 s each on 16 vCPUs (AMD EPYC, AMD EPYC 9755, Intel Xeon).", "force constants on the learned potential PET-MAD, from which DFT's optimiser starts, 14 runs (159 to 160 atoms): 43 to 396 s each on 8 vCPUs (AMD EPYC, AMD EPYC 9755, Intel Xeon).", "r²SCAN relaxations of forms, paths and saddles in the DFT code, 23 runs (159 to 160 atoms): 17 to 560 s each on one H100.", "r²SCAN single point, with a search for lower electronic states, in the DFT code, 7 runs (96 to 160 atoms): 36 to 79 s each on one H100.", "PBEsol stresses of the perfect crystal, for its lattice, in the DFT code (2 atoms): 13 s on 16 vCPUs (AMD EPYC).", "PBEsol single point, with a search for lower electronic states, in the DFT code, 3 runs (159 to 160 atoms): 26 to 28 s each on one H100.", "RPBE stresses of the perfect crystal, for its lattice, in the DFT code (2 atoms): 13 s on 16 vCPUs (AMD EPYC).", "RPBE single point, with a search for lower electronic states, in the DFT code, 3 runs (159 to 160 atoms): 27 to 31 s each on one H100.", "PBEsol single point, with a search for lower electronic states, in the DFT code (159 atoms): 32 s on one H200.", "RPBE single point, with a search for lower electronic states, in the DFT code (159 atoms): 28 s on one H200.", "r²SCAN relaxations of forms, paths and saddles in the DFT code, 13 runs (95 to 96 atoms): 239 to 2,386 s each on 8 vCPUs (AMD EPYC, AMD EPYC 9755).", "PBEsol single point, with a search for lower electronic states, in the DFT code, 4 runs (95 to 96 atoms): 311 to 831 s each on 8 vCPUs (AMD EPYC, AMD EPYC 9755).", "RPBE single point, with a search for lower electronic states, in the DFT code, 4 runs (95 to 96 atoms): 413 to 757 s each on 8 vCPUs (AMD EPYC, AMD EPYC 9755).", "r²SCAN single point, with a search for lower electronic states, in the DFT code, 6 runs (95 atoms): 1,268 to 2,047 s each on 8 vCPUs (AMD EPYC 9755, Intel Xeon).", "r²SCAN single point, with a search for lower electronic states, in the DFT code (96 atoms): 357 s on 16 vCPUs (AMD EPYC)."]}